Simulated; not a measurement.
{"formula": "La3AgSiSe7", "space_group": "P6_3", "property": "spin–orbit splittings at the band edges", "method": {"name": "r²SCAN with spin–orbit coupling", "program": "dft", "known_error": "In our tests on 11 semiconductors with no atom heavier than tellurium, r²SCAN's split-off energies were typically 5% under the measured ones (in Carrier and Wei, arXiv:cond-mat/0403409), while its gaps are usually too narrow, and its spin splittings have had only one test against measurement (Sakano et al., arXiv:1205.3005)."}, "notes": ["The bands, and so the gap, were made self-consistent with spin–orbit coupling, with no atom moved.", "Coordinates of k are in the reciprocal axes of the conventional cell.", "The remaining notes are on the crystal's structure and ground state.", "r²SCAN puts Cu's and Ag's filled d levels too high, so such a compound's gap is typically 0.6 to 1.1 eV too narrow, and can close."], "caution": "The crystal's structure or ground state is in some doubt; see the notes after the results.", "values": {"r²SCAN_gap_without_the_coupling_eV": 1.95, "r²SCAN_gap_with_the_coupling_eV": 1.85, "valence_top_at": "near k = (0, 0, 0.12)", "conduction_bottom_at": "K", "valence_spin_splitting_meV": 140, "valence_spin_splitting_coefficient_α_eV_Å": 0.63, "conduction_spin_splitting_meV": 0}, "structure": {"cell": {"a": 10.9, "c": 6.103}, "sites": [["Ag", "2a", 0, 0, 0], ["La", "6c", 0.1247, 0.3578, 0.4606], ["Si", "2b", "1/3", "2/3", 0.8696], ["Se", "2b", "1/3", "2/3", 0.2381], ["Se", "6c", 0.0916, 0.266, 0.9745], ["Se", "6c", 0.1125, 0.5884, 0.7249]], "relaxed_in": "r²SCAN", "starting_structure": "a measured one from the Crystallography Open Database"}, "ground_state": {"method": "r²SCAN", "program": "dft", "energy_above_hull_meV_per_atom": 0, "magnetic_order": "none"}, "notes_on_the_results": {"notes": ["Without the coupling, neither edge is a threefold level that lies clear of the other bands, so no split-off energy is given.", "Spins at the valence edge: the band's two branches lie 142 meV apart. The edge lies 0.129 Å⁻¹ from Γ, where time reversal makes them meet, and 37 meV higher than the band there. Near Γ they part by 2αk, with a linear coefficient α of 0.63 eV Å along [0 0 1] and next to nothing across it. The spins keep mostly to one axis, along [0 0 1]. Their component along it makes up 100% of their squared length, with each direction of k weighted by its splitting squared. By the same measure, Rashba's pattern makes up 0%.", "Spins at the conduction edge: the band's two branches lie within 1 meV of each other. The edge is a valley away from the k-points at which time reversal makes them meet, so it has no linear coefficient.", "The remaining notes are on the crystal's structure and ground state.", "Its volume ends 8% larger than in the measured structure from which it began, which is beyond the usual error."]}, "run_times": {"this_property": ["r²SCAN+SOC single point with band energies (24 atoms, 36 k-points, with a search for the band edges over many further k-points): 3.4 min on 16 vCPUs (AMD EPYC)."]}}